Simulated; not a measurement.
{"formula": "Ag3Sn", "space_group": "Pmmn", "property": "dilute substitutional solute", "of": {"solute": "Au"}, "method": {"name": "r²SCAN supercell, relaxed in a fixed cell and corrected for its strain", "program": "dft", "known_error": "In pure non-magnetic metals, plain r²SCAN missed 22 measured heats of solution by 0.13 eV on average and up to 0.5, 32 changes of volume by 0.6 Å³ and up to 3.8, with transition metals' the worst, and 18 bindings with a vacancy by 0.07 eV and up to 0.2, and all three heats at saturation were 0.3 to 0.7 eV too high; no compound was checked."}, "notes": ["One atom of Au took the place of one of Sn or Ag in a supercell of 48 atoms that repeats every 9.3 Å, and the atoms were relaxed in the fixed cell. Each of three unlike sites was calculated.", "No site between the atoms was calculated. Each relaxation kept its starting symmetry, so a lower form with less would have been missed. Zero-point motion and the entropy of vibrations are left out.", "An element's sites are numbered in the order in which the structure lists them.", "The values leave out spin–orbit coupling.", "The remaining notes are on the crystal's structure and ground state.", "r²SCAN puts grey tin, the reference for Sn, about 0.1 eV per atom too far below white tin, the metal (against the real difference in Mehl et al., arXiv:2010.07168). So a metal's formation energy can be about 0.1 eV too high for each Sn atom, as our fit to measured intermetallics also finds, with a wide scatter. That changes its energy above the hull only where elemental Sn is a competing phase."], "structure": {"origin_choice": 2, "cell": {"a": 4.801, "b": 6.005, "c": 5.219}, "sites": [["Ag", "2a", 0.25, 0.25, 0.1731], ["Ag", "4e", 0.25, 0.0004, 0.6623], ["Sn", "2b", 0.25, 0.75, 0.1679]], "relaxed_in": "r²SCAN", "starting_structure": "a measured one from the Crystallography Open Database"}, "values": {"replaces": "Sn", "heat_of_solution_from_its_element_eV": -0.2, "chemical_potential_of_the_replaced_atom_for_that_heat_from_its_element_eV": 0.0, "heat_of_solution_at_saturation_eV": 0.09, "change_of_volume_Å3_per_solute_atom": -6.5}, "ground_state": {"method": "r²SCAN", "program": "dft", "energy_above_hull_meV_per_atom": 19, "magnetic_order": "none"}, "notes_on_the_results": {"notes": ["Its heat of solution on Sn is −0.20 eV, counted from fcc Au (space group Fm-3m), so dissolving it gives off heat. That is for the growth of the host that favours the solute most, with a chemical potential, counted from the element at 0 K, of 0.00 eV for Sn, in equilibrium with elemental Ag. It would be −0.16 eV on Ag2 and −0.15 eV on Ag1, in the growth that favours each. At saturation the heat on Sn is 0.09 eV, with chemical potentials, counted from the elements at 0 K, of −0.29 eV for Au and 0.00 eV for Sn, in equilibrium with elemental Ag and solid Au₂Sn₃ from our own calculations. The higher that is, the less dissolves.", "Relaxing moves the nearest atoms: 12 Ag by 0.04 Å inwards on average. By the cell's stress and the host's bulk modulus, each atom of Au would shrink the crystal by 6.5 Å³, or 35% of a mean atom's volume. No moment was put on the solute."]}, "run_times": {"this_property": ["Choice of a supercell: 3 s on 16 vCPUs (Intel Xeon).", "r²SCAN single point, 10 runs: from 12 s (8 atoms, 1,134 k-points) to 5.2 min (48 atoms, 189 k-points) on 16 vCPUs (AMD EPYC), summing to 18 min.", "r²SCAN relaxation in a fixed cell, 6 runs (48 atoms, 18 k-points): from 41 s (3 steps) to 68 s (4 steps) on 16 vCPUs (AMD EPYC), summing to 5.3 min.", "Together these used 6.3 vCPU-hours.", "Its runs, timed or not, include those on the perfect crystal, but not any shared ones behind its elements' energies and its competing phases."]}}